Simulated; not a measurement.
{"property": "core-level binding energies and their shifts (XPS)", "surface": "bare Ir(111)", "species": "N2O (nitrous oxide), after a reaction on the surface. It is split into N2 (bonded to the surface's Ir) and O (bonded to the surface's Ir). Within the adsorbate 1 N–O bond opened.", "structure_from": "r²SCAN+rVV10 in our DFT code relaxed it, after a search with a learned potential. That search was for the whole adsorbate and met this product on the way, so other products may lie lower, and the barrier to it wasn't calculated. In that functional it lies at -3.09 eV from the clean slab and the free adsorbate.", "series": ["Core levels of the products of the adsorption of oxidants on bare Ir(111), changing the oxidant", "Core levels of the products of the adsorption of N2O on the close-packed faces of bare metals, changing the metal"], "slab": "The slab was cut from the bulk crystal, with 4 atomic layers. The lowest 2 are held at the bulk's places. Here its cell has 64 Ir, 2 N and O in all, on 1.02 nm², which makes 0.98 of the added species per nm².", "definition": "A binding energy is the energy that takes one electron out of that atom's core shell, with the other electrons relaxed and the nuclei held, as in the main line of an X-ray photoelectron spectrum (XPS). It counts from the Fermi level. For a shift from a gas, the clean face's work function is added. A shift is this line less the other, so that a positive one is a higher binding energy. Its initial-state part is the change in the depth of the shell's Kohn–Sham level without a hole, and its final-state part is the rest, which is negative where the hole is better screened. Satellites, multiplets and vibrations are left out.", "method": "Plane-wave PAW DFT in VASP 6.6.1, in r²SCAN, RPBE and PBEsol, all on that one structure, with a cutoff of 450 eV, real-space projectors, Gaussian smearing of 0.15 eV, a shifted 3×3 mesh, and the Coulomb kernel cut off across the vacuum. The PAW files are Ir, N_GW and O. Each energy is the difference of two self-consistent total energies, with and without the hole (ΔSCF). The hole is spherical and has no spin, and the rest of the core is frozen. The runs have no spin. The electron goes to the Fermi level. Our own classical correction, for a charge and its mirror image with the calculated dipole, takes out the repulsion of the hole's periodic images. Charges are Bader's, from critic2, and count the hole's own. They're only a rough guide to a shift, since a hole makes its atom's basin swell, and the border between two atoms of one element moves easily. So a species' gain of Bader electrons overstates what the hole draws from the slab, most of all where its atom is bonded to the surface. A bond here is a distance within about 0.4 Å of the sum of two covalent radii.", "scale": "The calculation gives only differences, so each functional is made to match one measured line of each element, which no shift depends on: O 1s at 539.9 eV in H2O gas (as given by Ozaki et al., 2016); N 1s at 405.52 eV in NH3 gas (as given by Jana and Herbert, 2023); Ir 4f7/2 at 60.8 eV from the Fermi level in iridium (as given by the X-Ray Data Booklet).", "known_errors": "Our lab check was on faces of metals, clean and with atoms or small molecules. r²SCAN missed 19 measured shifts of the substrate's own top atoms by 0.07 eV on average, or 20% of their mean size (RPBE by 0.06 eV and PBEsol by 0.06 eV), and by 0.1 at most, and had the right sign in 15 of the 15 of 0.2 eV or more. It missed 34 binding energies by 0.20 eV on average, or 0.05% (RPBE by 0.26 eV and PBEsol by 0.27 eV), and by 0.7 at most. In a change of those from one species or surface to another it missed by 0.29 eV, or 23% of the changes' mean size. That met our own marks. On the molecules by which we chose the PAW files, r²SCAN's shifts differed on average from those of all-electron PySCF, whose whole core relaxes, by 0.03 eV for O (2%; 8 molecules; 0.05 eV in the final-state part alone) and 0.04 eV for N (1%; 8 molecules; 0.02 eV in the final-state part alone). No all-electron calculation has tested the frozen core of Ir. In tests on Al, Cu or Ru, a line moved by 0.02 eV on average and 0.07 at most with the holes twice as far apart, at the same coverage (6 holes, in PBEsol); by 0.01 eV on average and 0.02 at most with a finer k-mesh (6 holes, in PBEsol); by 0.04 eV on average and 0.14 at most with a cutoff of 600 eV and exact projectors (6 holes, in r²SCAN). At the top of a tall species the holes' distance moved one by 0.11 eV. No thicker slab of a metal was tested. No shift of a surface species from a free molecule was checked against measurements, and such a one also has the error of the face's vacuum level. The lines are for this coverage, and include the field of the species in the other cells. In three PBEsol tests outside metals, a quarter of the coverage moved a line by 0.14 to 0.37 eV, or 14 to 27% of the species' change to the vacuum level. A line also depends on its structure: bonds 0.02 Å shorter moved one molecule's Hf 4f by 0.22 eV.", "substrate": {"about": "Its own lines are of a hole in a supercell of 64 atoms of the bulk crystal, at the slab's calculated lattice. The scales' crystals have lattices of their own, so even a pure metal's line can differ a little from the one that sets its scale.", "binding_energy_eV": {"Ir 4f7/2": {"r²SCAN": 60.81, "RPBE": 60.81, "PBEsol": 60.81}}, "clean_face's_work_function_eV": {"r²SCAN": 5.56, "RPBE": 5.35, "PBEsol": 5.64}, "work_function_with_the_species_in_r²SCAN_eV": 5.56}, "lines": [{"line": "O 1s", "atom": "O1", "which_is": "O, bonded to 3 Ir of the surface", "atoms_like_it_with_itself": 1, "bond_lengths_ang": {"surface Ir": [2.03, 2.04, 2.04]}, "height_over_the_clean_face's_outermost_heavy_atom_ang": 1.3, "binding_energy_eV": {"r²SCAN": 530.13, "RPBE": 530.28, "PBEsol": 530.49}, "shifts": [{"from": "free N2O's O bonded to N", "eV": {"r²SCAN": -6.11, "RPBE": -6.01, "PBEsol": -5.68}, "initial-state_part_in_r²SCAN_eV": -0.34, "final-state_part_in_r²SCAN_eV": -5.77}], "in_r²SCAN": {"bader_charge_without_and_with_the_hole_e": [-0.78, -0.62], "species'_gain_of_bader_electrons_with_the_hole": 0.85, "correction_for_the_hole's_images_already_included_eV": 0.0}}, {"line": "N 1s", "atom": "N2", "which_is": "N in N2, bonded to N, and to Ir of the surface", "atoms_like_it_with_itself": 1, "bond_lengths_ang": {"N": [1.11], "surface Ir": [1.93]}, "height_over_the_clean_face's_outermost_heavy_atom_ang": 2.1, "binding_energy_eV": {"r²SCAN": 400.64, "RPBE": 400.43, "PBEsol": 400.6}, "shifts": [{"from": "free N2O's N bonded to N", "eV": {"r²SCAN": -2.31, "RPBE": -2.49, "PBEsol": -2.23}, "initial-state_part_in_r²SCAN_eV": 1.9, "final-state_part_in_r²SCAN_eV": -4.21}], "in_r²SCAN": {"bader_charge_without_and_with_the_hole_e": [-0.5, -0.77], "species'_gain_of_bader_electrons_with_the_hole": 0.92, "correction_for_the_hole's_images_already_included_eV": 0.0}}, {"line": "N 1s", "atom": "N3", "which_is": "N in N2, bonded to N", "atoms_like_it_with_itself": 1, "bond_lengths_ang": {"N": [1.11]}, "height_over_the_clean_face's_outermost_heavy_atom_ang": 3.2, "binding_energy_eV": {"r²SCAN": 398.95, "RPBE": 398.82, "PBEsol": 398.93}, "shifts": [{"from": "free N2O's N bonded to N", "eV": {"r²SCAN": -4.0, "RPBE": -4.1, "PBEsol": -3.89}, "initial-state_part_in_r²SCAN_eV": 0.7, "final-state_part_in_r²SCAN_eV": -4.7}], "in_r²SCAN": {"bader_charge_without_and_with_the_hole_e": [0.36, -0.56], "species'_gain_of_bader_electrons_with_the_hole": 0.97, "correction_for_the_hole's_images_already_included_eV": 0.0}}, {"line": "Ir 4f7/2", "atom": "Ir4", "which_is": "surface Ir bonded to 9 Ir, and to O of the species", "atoms_like_it_with_itself": 3, "bond_lengths_ang": {"Ir": "2.67 to 2.80", "species O": [2.04]}, "height_over_the_clean_face's_outermost_heavy_atom_ang": 0.1, "binding_energy_eV": {"r²SCAN": 60.57, "RPBE": 60.57, "PBEsol": 60.58}, "shifts": [{"from": "the substrate's own line", "eV": {"r²SCAN": -0.24, "RPBE": -0.24, "PBEsol": -0.23}, "initial-state_part_in_r²SCAN_eV": -0.26, "final-state_part_in_r²SCAN_eV": 0.02}], "in_r²SCAN": {"bader_charge_without_and_with_the_hole_e": [0.18, 0.02], "range_of_the_like_atoms'_initial-state_shifts_from_this_one_eV": [-0.01, 0.05], "correction_for_the_hole's_images_already_included_eV": 0.0}}, {"line": "Ir 4f7/2", "atom": "Ir5", "which_is": "surface Ir bonded to 9 Ir, and to N of the species", "atoms_like_it_with_itself": 1, "bond_lengths_ang": {"Ir": "2.71 to 2.82", "species N": [1.93]}, "height_over_the_clean_face's_outermost_heavy_atom_ang": 0.2, "binding_energy_eV": {"r²SCAN": 60.89, "RPBE": 60.88, "PBEsol": 60.88}, "shifts": [{"from": "the substrate's own line", "eV": {"r²SCAN": 0.08, "RPBE": 0.07, "PBEsol": 0.07}, "initial-state_part_in_r²SCAN_eV": -0.11, "final-state_part_in_r²SCAN_eV": 0.19}], "in_r²SCAN": {"bader_charge_without_and_with_the_hole_e": [0.16, 0.01], "correction_for_the_hole's_images_already_included_eV": 0.0}}], "agreement_of_the_functionals": {"shifts_whose_sign_they_agree_on": 4, "shifts_whose_sign_they_disagree_on": 0, "other_shifts_within_0.1_eV_of_zero_in_one_or_more": 1, "their_mean_span": "0.19 eV, or 7% of the shifts' mean size"}, "clean_face's_top_atoms'_binding_energies_in_r²SCAN_eV": ["Ir bonded to 9 Ir, 0.0 Å deep: 60.34", "Ir bonded to 12 Ir, 2.2 Å deep: 60.96"], "structure": {"about": "In Å, with z along the outward normal. The atoms with lines are numbered, and the rest of the species and the slab's nearest atoms follow.", "cell_ang": [[10.844, 0.0, 0.0], [-5.422, 9.391, 0.0], [0.0, 0.0, 20.0]], "atoms": ["O1 0.00 0.00 0.00", "N2 0.00 3.11 0.76", "N3 0.00 3.07 1.86", "Ir4 1.40 0.77 -1.27", "Ir5 0.00 3.17 -1.17", "Ir 0.01 -1.60 -1.26", "Ir -1.40 0.78 -1.26", "Ir 4.07 0.78 -1.33", "Ir 2.70 1.56 -3.48", "Ir 2.74 3.12 -1.33", "Ir 1.38 5.49 -1.33", "Ir -1.36 5.50 -1.33", "Ir 2.76 -1.59 -1.33", "Ir 1.36 -0.78 -3.51", "Ir 0.00 1.57 -3.49", "Ir -2.73 3.12 -1.33", "Ir 1.35 3.90 -3.48", "Ir -1.34 3.90 -3.48", "Ir 2.67 7.80 -1.33"]}, "run_times": ["the ground state of a slab in VASP, in PBEsol and then RPBE and then r²SCAN (67 atoms): 1,861 s on 16 vCPUs (AMD EPYC).", "a core hole of a slab in VASP, in PBEsol and then RPBE and then r²SCAN, 5 runs (67 atoms): 1,228 to 2,273 s each on 16 vCPUs (AMD EPYC, Intel Xeon)."]}